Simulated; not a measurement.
{"material": "amorphous SiO₂/largely crystalline HfO₂ with an oxide layer of 50% Ge and 50% Lu", "family": "dipole layers between amorphous silica and largely crystalline hafnia", "design": {"dopant": "Ge", "codopant": "Lu", "share": 50}, "added_cations_1e14_per_cm2": {"Ge": 3.63, "Lu": 3.63}, "method": "Learned potentials made this structure. NEP89 quenched the two films, and PET-MAD relaxed them, and then, with every mass set to 25 u, melted the middle of the stack at 5000 K, held it at 3200 K for 4.5 ps, cooled it to 1400 K in 9 ps and then to 100 K, and relaxed it. r²SCAN at 500 eV (PAW, Γ point, dipole correction) then relaxed it for up to 12 steps, towards 0.12 eV/Å. Atoms tagged 0 stayed where the potentials put them, and those tagged 2 moved as one body. The undoped stacks' and crystalline oxides' values were calculated beforehand in the DFT code, with the same PAW files. A threshold shift is the vacuum step of a blank, which is the same stack with a layer of HfO₂, less this stack's.", "check_against_measurements": "This method missed its check: for six elements, differences between mean shifts were 0.32 V off, where 0.25 was allowed and predicting no change gives 0.44. That supports a large change's direction, and not its size. The other quantities are unchecked. No measured shift was compared for Ge. No measured shift was compared for Lu.", "limits": "There is no silicon channel, gate metal or fixed charge, and the layer was put at the interface by hand. The potentials have no explicit long-range electrostatics. PET-MAD's energies favour large dipoles more than r²SCAN's do, so it probably exaggerates differences between layers. The slab's free faces can set its gap. The melt's height is fixed by an assumed volume for each oxide, which the added thickness mostly repeats.", "note": "This is one small glass. Its step scatters from glass to glass by 0.6 to 1.2 V, depending on the layer, so only the mean of many is a prediction. A state's shares are as the DFT code divides it among the atoms, and another division would give other shares.", "zero_of_the_shifts": "The blank only adds HfO₂ to HfO₂, which should shift nothing, yet its vacuum step lies 0.26 ± 0.05 V from that of the stack with no layer, for an unknown cause. So the zero of these shifts is unsure by about that much, and those from the blank were mostly more negative than the measured ones. This layer's mean shift is negative from the blank and positive from the stack with no layer, so the calculation doesn't show which way it moves a threshold.", "threshold_shift_of_all_cells_V": {"mean": -0.124, "standard_error": 0.075, "cells": 124, "mean_from_the_stack_with_no_layer": 0.142}, "r2SCAN": {"vacuum_step_hafnia_less_silica_eV": -1.077, "slab_gap_eV": 3.805, "highest_filled_state_shares": {"O": 0.96, "Si": 0.0, "Hf": 0.04, "Ge": 0.0, "Lu": 0.0}, "lowest_empty_state_shares": {"O": 0.6, "Si": 0.02, "Hf": 0.15, "Ge": 0.14, "Lu": 0.09}, "threshold_shift_V": -0.385, "largest_force_left_eV_per_angstrom": 0.106, "dopants": {"Ge": {"effective_coordination_number": 3.9, "oxygen_bond_angstrom": 1.758, "share_of_its_oxygens_on_Si": 0.19, "share_of_its_oxygens_on_Hf": 0.75}, "Lu": {"effective_coordination_number": 5.03, "oxygen_bond_angstrom": 2.234, "share_of_its_oxygens_on_Si": 0.35, "share_of_its_oxygens_on_Hf": 0.65}}, "Si_O_Si_bridges": 41, "oxygens_on_one_Si": 14, "O_O_bonds": 0}, "structure_from_the_learned_potentials": {"cell_angstrom": [10.5, 10.5, 29.0], "elements": "O Si O O O O O O O O O O O Si Si Si O O Si Si O O O O Si Si O Si Si O Si O Si O O O O Si O Si Si O O O Si O O O O O Si O O O O O O O Si O Si O Si O O Si Si Si Si O O O Hf O O Hf Hf O O O O O O O O O O O O Hf O O O Hf O Hf O O O O O O Hf O Hf O O Hf Hf Hf O O Hf O O O Hf Hf O O O O Hf O Hf Hf O Hf O Hf O Hf O O Hf Hf O O O Hf O O O Hf O Ge Ge O O O O Ge Lu O O Lu O Lu O O Lu O O O O Ge", "tags": "0110011100010000110011011111000110010011100000101001011000011110001100111112112222211121222111121121222111221121222211221121212211222112221112121111111111111111111111", "positions_angstrom": [[9.02, 7.674, 6.015], [7.618, 6.931, 17.808], [3.16, 6.959, 10.749], [6.569, 7.898, 8.625], [5.704, 0.952, 7.667], [1.855, 8.897, 12.788], [7.718, 4.71, 14.27], [2.626, 1.942, 9.226], [7.184, 9.766, 6.077], [5.627, 4.313, 5.449], [6.888, 3.154, 7.334], [1.05, 2.93, 11.045], [9.786, 10.264, 5.975], [10.114, 6.482, 6.353], [3.222, 9.884, 6.295], [6.782, 3.162, 5.706], [7.873, 6.044, 16.43], [0.736, 5.096, 12.46], [4.653, 4.762, 6.715], [9.652, 3.538, 5.99], [5.637, 6.136, 10.333], [0.666, 6.958, 10.435], [3.261, 10.345, 7.847], [5.038, 0.643, 10.996], [4.718, 6.929, 14.278], [2.029, 6.354, 9.762], [1.982, 10.152, 10.333], [9.915, 7.708, 11.159], [9.175, 4.836, 8.612], [6.327, 1.685, 5.215], [5.993, 0.391, 6.143], [7.186, 9.862, 10.281], [1.139, 9.918, 11.721], [0.166, 2.249, 5.848], [3.303, 5.57, 6.29], [0.641, 2.623, 14.85], [5.41, 5.811, 7.681], [2.508, 6.942, 6.707], [5.163, 8.53, 11.42], [5.142, 2.265, 11.071], [7.8, 8.712, 9.32], [2.224, 7.022, 8.3], [3.272, 8.268, 6.215], [9.987, 6.098, 7.945], [8.67, 9.215, 6.506], [1.891, 0.118, 5.674], [8.563, 7.639, 10.282], [4.352, 3.371, 7.551], [6.114, 2.673, 12.284], [10.084, 5.055, 5.543], [0.534, 0.724, 6.378], [9.813, 4.571, 10.07], [1.067, 7.062, 5.996], [0.857, 0.776, 12.597], [5.849, 2.736, 9.695], [8.748, 9.251, 8.127], [8.274, 3.358, 5.134], [9.363, 3.619, 7.573], [5.638, 2.512, 8.14], [3.744, 3.077, 11.207], [6.003, 9.915, 11.395], [2.049, 3.612, 17.692], [10.465, 4.058, 11.49], [4.597, 10.316, 5.575], [0.81, 0.624, 8.007], [6.348, 6.304, 8.881], [2.422, 3.185, 10.25], [4.664, 6.992, 11.293], [2.168, 0.381, 8.897], [7.698, 5.417, 8.876], [9.686, 7.22, 12.709], [2.269, 4.731, 9.657], [9.881, 9.327, 16.367], [2.029, 0.778, 19.059], [7.667, 5.942, 19.066], [1.968, 0.744, 23.433], [5.247, 1.158, 17.044], [2.81, 7.652, 18.241], [3.717, 7.142, 23.865], [3.717, 9.95, 23.806], [7.216, 9.951, 23.814], [7.219, 1.893, 23.864], [3.718, 4.7, 23.811], [3.814, 0.95, 13.388], [5.101, 9.921, 18.11], [3.652, 3.346, 20.226], [8.958, 4.747, 21.857], [0.171, 8.85, 20.178], [8.966, 7.468, 22.05], [8.967, 0.746, 23.436], [5.466, 9.995, 21.852], [6.675, 10.134, 12.878], [9.462, 0.234, 17.959], [5.678, 0.066, 19.896], [10.31, 7.506, 15.464], [1.968, 5.994, 23.438], [8.141, 9.097, 15.141], [0.209, 3.3, 20.21], [8.956, 9.995, 21.852], [10.368, 5.717, 18.635], [7.215, 4.702, 23.819], [5.466, 4.746, 21.857], [5.469, 0.745, 23.437], [5.218, 1.781, 18.994], [4.677, 7.659, 18.813], [5.969, 2.752, 14.904], [3.717, 1.89, 23.864], [0.218, 3.331, 22.338], [9.106, 4.557, 19.594], [1.94, 2.73, 19.422], [1.965, 4.742, 21.855], [4.753, 5.872, 19.429], [3.719, 8.58, 22.335], [1.968, 2.216, 22.046], [5.468, 7.467, 22.052], [1.965, 9.991, 21.85], [2.069, 3.632, 15.69], [1.935, 9.352, 19.34], [0.215, 9.95, 23.803], [0.218, 7.142, 23.864], [3.606, 1.814, 15.965], [7.013, 8.842, 20.146], [0.218, 8.579, 22.334], [6.188, 7.731, 14.255], [7.218, 3.336, 22.341], [8.834, 9.503, 19.609], [7.219, 7.144, 23.866], [3.718, 3.331, 22.338], [7.656, 0.757, 19.594], [7.73, 2.902, 13.391], [0.219, 1.891, 23.863], [8.966, 5.997, 23.441], [5.47, 2.218, 22.052], [7.255, 3.544, 20.239], [6.396, 4.619, 15.905], [5.468, 5.996, 23.442], [8.968, 2.219, 22.05], [0.216, 4.701, 23.809], [3.876, 9.032, 20.189], [5.456, 4.042, 19.545], [0.866, 8.907, 17.577], [1.967, 7.465, 22.048], [8.931, 3.173, 18.078], [7.217, 8.585, 22.338], [4.612, 6.323, 12.773], [4.327, 2.311, 14.301], [8.296, 1.598, 18.117], [3.398, 3.756, 14.204], [7.198, 1.285, 16.821], [8.685, 8.208, 17.935], [3.411, 7.823, 14.596], [0.017, 1.21, 14.076], [2.866, 9.926, 14.442], [9.212, 3.347, 12.237], [10.23, 9.301, 11.238], [1.073, 6.665, 17.297], [5.745, 3.812, 17.544], [8.433, 6.898, 14.452], [5.25, 10.212, 15.386], [4.944, 5.756, 15.356], [1.263, 6.724, 13.654], [1.579, 5.533, 15.499], [0.643, 10.383, 15.134], [6.15, 7.517, 17.512], [8.79, 1.342, 14.129], [6.548, 9.484, 14.506]]}, "structure_after_r2SCAN": {"cell_angstrom": [10.5, 10.5, 29.0], "elements": "O Si O O O O O O O O O O O Si Si Si O O Si Si O O O O Si Si O Si Si O Si O Si O O O O Si O Si Si O O O Si O O O O O Si O O O O O O O Si O Si O Si O O Si Si Si Si O O O Hf O O Hf Hf O O O O O O O O O O O O Hf O O O Hf O Hf O O O O O O Hf O Hf O O Hf Hf Hf O O Hf O O O Hf Hf O O O O Hf O Hf Hf O Hf O Hf O Hf O O Hf Hf O O O Hf O O O Hf O Ge Ge O O O O Ge Lu O O Lu O Lu O O Lu O O O O Ge", "tags": "0110011100010000110011011111000110010011100000101001011000011110001100111112112222211121222111121121222111221121222211221121212211222112221112121111111111111111111111", "positions_angstrom": [[9.02, 7.674, 6.015], [7.709, 6.716, 17.669], [3.163, 6.922, 10.738], [6.569, 7.898, 8.625], [5.704, 0.952, 7.667], [1.897, 8.852, 12.782], [7.713, 4.51, 14.142], [2.642, 1.934, 9.184], [7.184, 9.766, 6.077], [5.627, 4.313, 5.449], [6.888, 3.154, 7.334], [1.042, 2.884, 10.982], [9.786, 10.264, 5.975], [10.114, 6.482, 6.353], [3.222, 9.884, 6.295], [6.782, 3.162, 5.706], [7.957, 5.802, 16.306], [0.66, 4.975, 12.482], [4.653, 4.762, 6.715], [9.652, 3.538, 5.99], [5.648, 6.114, 10.33], [0.682, 6.871, 10.434], [3.261, 10.345, 7.847], [5.034, 0.579, 10.871], [4.788, 6.819, 14.242], [2.045, 6.318, 9.74], [2.024, 10.12, 10.313], [9.934, 7.655, 11.115], [9.175, 4.836, 8.612], [6.327, 1.685, 5.215], [5.993, 0.391, 6.143], [7.208, 9.829, 10.282], [1.191, 9.858, 11.701], [0.166, 2.249, 5.848], [3.303, 5.57, 6.29], [0.721, 2.55, 14.712], [5.41, 5.811, 7.681], [2.508, 6.942, 6.707], [5.164, 8.488, 11.435], [5.096, 2.196, 11.019], [7.812, 8.694, 9.312], [2.224, 7.022, 8.3], [3.272, 8.268, 6.215], [9.987, 6.098, 7.945], [8.67, 9.215, 6.506], [1.891, 0.118, 5.674], [8.587, 7.602, 10.237], [4.352, 3.371, 7.551], [5.997, 2.542, 12.31], [10.084, 5.055, 5.543], [0.534, 0.724, 6.378], [9.802, 4.552, 10.063], [1.067, 7.062, 5.996], [0.847, 0.732, 12.503], [5.859, 2.731, 9.697], [8.748, 9.251, 8.127], [8.274, 3.358, 5.134], [9.363, 3.619, 7.573], [5.638, 2.512, 8.14], [3.725, 3.04, 11.167], [5.994, 9.877, 11.359], [2.146, 3.339, 17.516], [10.431, 3.965, 11.458], [4.597, 10.316, 5.575], [0.81, 0.624, 8.007], [6.348, 6.304, 8.881], [2.414, 3.164, 10.208], [4.663, 6.954, 11.287], [2.168, 0.381, 8.897], [7.698, 5.417, 8.876], [9.69, 7.138, 12.637], [2.276, 4.703, 9.611], [9.96, 9.16, 16.226], [2.136, 0.511, 18.881], [7.74, 5.717, 18.92], [2.013, 0.424, 23.219], [5.32, 1.063, 16.895], [2.867, 7.381, 18.075], [3.762, 6.823, 23.65], [3.762, 9.63, 23.591], [7.261, 9.632, 23.599], [7.264, 1.573, 23.649], [3.763, 4.381, 23.596], [3.858, 0.768, 13.215], [5.106, 9.731, 17.912], [3.681, 3.083, 20.033], [9.003, 4.427, 21.643], [0.236, 8.571, 19.974], [9.012, 7.148, 21.835], [9.012, 0.426, 23.221], [5.511, 9.675, 21.637], [6.696, 10.122, 12.825], [9.567, 0.017, 17.841], [5.721, -0.216, 19.691], [10.375, 7.325, 15.306], [2.013, 5.675, 23.223], [8.224, 8.938, 15.006], [0.227, 2.976, 19.994], [9.002, 9.676, 21.637], [10.448, 5.449, 18.477], [7.261, 4.383, 23.604], [5.512, 4.427, 21.642], [5.514, 0.426, 23.223], [5.28, 1.542, 18.881], [4.744, 7.389, 18.611], [6.059, 2.48, 14.866], [3.762, 1.571, 23.649], [0.264, 3.012, 22.123], [9.168, 4.295, 19.399], [1.985, 2.455, 19.234], [2.01, 4.423, 21.641], [4.824, 5.569, 19.126], [3.765, 8.261, 22.12], [2.014, 1.896, 21.831], [5.513, 7.148, 21.838], [2.01, 9.672, 21.636], [2.198, 3.478, 15.535], [2.009, 9.092, 19.17], [0.26, 9.63, 23.589], [0.264, 6.823, 23.649], [3.629, 1.561, 15.753], [7.07, 8.56, 19.931], [0.263, 8.26, 22.119], [6.261, 7.61, 14.136], [7.263, 3.016, 22.126], [8.895, 9.251, 19.448], [7.264, 6.824, 23.651], [3.764, 3.012, 22.123], [7.704, 0.493, 19.429], [7.734, 2.704, 13.297], [0.264, 1.572, 23.648], [9.011, 5.677, 23.226], [5.515, 1.898, 21.837], [7.31, 3.26, 20.026], [6.458, 4.411, 15.801], [5.514, 5.676, 23.227], [9.013, 1.9, 21.835], [0.262, 4.381, 23.594], [3.946, 8.731, 19.996], [5.493, 3.732, 19.371], [0.971, 8.708, 17.387], [2.013, 7.146, 21.833], [8.937, 2.952, 17.854], [7.262, 8.265, 22.123], [4.596, 6.233, 12.738], [4.449, 2.108, 14.115], [8.362, 1.351, 17.976], [3.578, 3.594, 14.089], [7.278, 0.958, 16.696], [8.797, 7.967, 17.765], [3.515, 7.737, 14.599], [0.07, 1.118, 14.014], [2.995, 9.852, 14.472], [9.175, 3.181, 12.118], [10.29, 9.23, 11.197], [1.118, 6.471, 17.139], [5.727, 3.43, 17.334], [8.456, 6.714, 14.343], [5.302, 10.067, 15.267], [5.051, 5.62, 15.289], [1.289, 6.647, 13.59], [1.726, 5.389, 15.362], [0.696, 10.295, 15.06], [6.257, 7.326, 17.344], [8.844, 1.236, 14.109], [6.628, 9.368, 14.417]]}, "run_times": ["melt and quench of 2 cells with the learned potential PET-MAD, 64 runs (166 atoms): 2,081 to 5,269 s each on 4 vCPUs (AMD EPYC, Intel Xeon).", "r²SCAN relaxation, 128 runs (166 atoms): 111 to 739 s each on 16 vCPUs (AMD EPYC, Intel Xeon).", "HSE06 single point, 4 runs (166 atoms): 415 to 2,049 s each on 16 vCPUs (AMD EPYC, Intel Xeon)."]}